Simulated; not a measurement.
{"formula": "TaCoSn", "space_group": "F-43m", "property": "lattice thermal conductivity", "of": {"temperature_K": 300}, "method": {"name": "the phonons' Boltzmann equation with three-phonon, four-phonon and isotope scattering, and wave-like tunnelling between branches, on forces from r²SCAN", "program": "The DFT code, phono3py 4.13 and FourPhonon 1.3, with our own scripts for the force constants", "known_error": "In our test of r²SCAN near 300 K on 44 crystals that are bonded in three dimensions, it lay typically 13% above single crystals' measured values and 50% above polycrystals', and one in ten was off by a factor of 2."}, "notes": ["The crystal is taken as perfectly ordered, and any mixing of its elements on one kind of site, as in a solid solution, would usually lower the conductivity, and greatly if their masses differ widely.", "The conductivity is a mean over directions, for the perfect lattice as it is at 0 K, whether or not that survives to this temperature.", "The force constants were fitted to the forces in 78 randomly displaced supercells, with Born charges found by perturbation theory with r²SCAN.", "The strongest bonds set the cubic forces' share, which says little of a loosely held atom.", "The carriers' medians are weighted by the heat that each mode carries, and that of the free path needn't be the product of the other two. These medians follow whichever modes still carry the heat, so more scattering can raise them.", "Branches are counted from the lowest at each wavevector.", "The phonons' mesh has 4,913 wavevectors, and a listed mode's share of the heat is that of all its equivalent wavevectors together. The modes nearest Γ also stand for the longer waves that the mesh misses, so their shares, and those of the lowest frequencies, depend on the mesh.", "The grains' walls are taken to scatter every phonon.", "Wavevectors q are in the reciprocal axes of the conventional cell.", "The values leave out spin–orbit coupling.", "The remaining notes are on the crystal's structure and ground state.", "In an intermetallic compound, boride, carbide or silicide of a transition metal, the gap in r²SCAN can be too wide as well as too narrow."], "values": {"conductivity_W_per_m_K": 23, "isotopically_pure_conductivity_W_per_m_K": 24, "conductivity_in_100_nm_grains_W_per_m_K": 14, "frequency_below_which_heat_is_carried_in_100_nm_grains_cm-1": {"50%": 103, "90%": 170}, "percent_of_heat_by_the_lowest_three_branches_in_100_nm_grains": 84, "lattice_thermal_diffusivity_mm2_per_s": 10, "isochoric_heat_capacity_MJ_per_m3_K": 2.23, "heat_carriers": {"median_free_path_nm": 56, "median_speed_km_per_s": 2.7, "median_lifetime_ps": 20, "percent_of_heat_capacity_that_carries_half_the_heat": 3.5}, "frequency_below_which_heat_is_carried_cm-1": {"50%": 88, "90%": 152}, "percent_of_heat_by_frequency_cm-1": {"0 to 20": 5, "20 to 40": 11, "40 to 60": 16, "60 to 80": 11, "80 to 100": 16, "100 to 120": 19, "120 to 140": 10, "140 to 160": 2, "160 to 180": 6, "over 180": 4}, "percent_of_heat_by_branch": {"1": 23, "2": 32, "3": 35, "4": 5, "5": 2, "6": 2, "7 to 9": 1}, "modes_that_carry_the_most_heat": [{"branch": 3, "at": "q = (3/17, 1/17, 1/17)", "equivalent_wavevectors": 24, "frequency_cm-1": 57, "speed_km_per_s": 5.0, "lifetime_ps": 59, "percent_of_heat": 3.2}, {"branch": 3, "at": "q = (2/17, 0, 0)", "equivalent_wavevectors": 6, "frequency_cm-1": 35, "speed_km_per_s": 5.3, "lifetime_ps": 130, "percent_of_heat": 2.7}, {"branch": 3, "at": "q = (1/17, 1/17, 1/17)", "equivalent_wavevectors": 8, "frequency_cm-1": 29, "speed_km_per_s": 5.0, "lifetime_ps": 100, "percent_of_heat": 2.7}, {"branch": 3, "at": "q = (2/17, 2/17, 0)", "equivalent_wavevectors": 12, "frequency_cm-1": 47, "speed_km_per_s": 4.9, "lifetime_ps": 61, "percent_of_heat": 1.8}, {"branch": 3, "at": "q = (5/17, 3/17, 1/17)", "equivalent_wavevectors": 48, "frequency_cm-1": 96, "speed_km_per_s": 4.4, "lifetime_ps": 21, "percent_of_heat": 1.6}, {"branch": 1, "at": "q = (2/17, 0, 0)", "equivalent_wavevectors": 6, "frequency_cm-1": 18, "speed_km_per_s": 2.6, "lifetime_ps": 270, "percent_of_heat": 1.4}, {"branch": 2, "at": "q = (2/17, 0, 0)", "equivalent_wavevectors": 6, "frequency_cm-1": 18, "speed_km_per_s": 2.6, "lifetime_ps": 270, "percent_of_heat": 1.4}, {"branch": 1, "at": "q = (1/17, 1/17, 1/17)", "equivalent_wavevectors": 8, "frequency_cm-1": 17, "speed_km_per_s": 3.0, "lifetime_ps": 140, "percent_of_heat": 1.3}], "heat_capacity_weighted_anharmonic_linewidth_percent_of_frequency": 0.51, "cubic_forces_at_classical_thermal_displacements_percent_of_harmonic": 11, "four_phonon_percent_of_heat_carrying_phonons_scattering": 3, "tunnelling_percent_of_conductivity": 0}, "measured": ["Measured: thermal conductivity 5.7 W/(m K) (300 K, less the electrons' part)."], "structure": {"cell": {"a": 5.919}, "sites": [["Ta", "4a", 0, 0, 0], ["Co", "4c", 0.25, 0.25, 0.25], ["Sn", "4b", 0.5, 0.5, 0.5]], "relaxed_in": "r²SCAN", "starting_structure": "a calculated one from the Materials Cloud three-dimensional crystals database, as copied in the data set Massive Atomic Diversity"}, "ground_state": {"method": "r²SCAN", "program": "dft", "energy_above_hull_meV_per_atom": 0, "magnetic_order": "none"}, "notes_on_the_results": {"notes": ["The conductivity would be 3% higher without four-phonon scattering, and 2% lower in the relaxation-time approximation.", "Our own correction for the longest sound waves, which phono3py's mesh samples poorly, gives 6% of the conductivity.", "By the fitted force constants, the lowest optical mode at Γ is 184 cm⁻¹, with 51% of its kinetic energy on Sn and 46% on Ta; and the lowest mode of the waves that double the cell, at X, is 93 cm⁻¹, moving the atoms mostly along the wavevector, with 63% of its kinetic energy on Ta and 37% on Sn.", "A separate calculation of its harmonic spectrum, by frozen waves, found no imaginary mode at its own wavevectors."]}, "run_times": {"this_property": ["Drawing of randomly displaced supercells: 1 s on 4 vCPUs (AMD EPYC).", "r²SCAN single point, 78 runs: from 15 s (18 atoms, 18 k-points) to 47 s (30 atoms, 18 k-points) on 4 vCPUs (AMD EPYC), summing to 39 min.", "r²SCAN single point, 4 runs (30 atoms): from 23 s (36 k-points) to 36 s (48 k-points) on 16 vCPUs (AMD EPYC), summing to 2.0 min.", "r²SCAN DFPT permittivity and Born charges with their ground state (3 atoms, 7×7×7 k-mesh, further k-points of its own for the field's response): 11 s on 4 vCPUs (AMD EPYC).", "phono3py and FourPhonon, phonon Boltzmann transport with three-phonon scattering and randomly sampled four-phonon processes, after a fit of force constants to given forces (3 atoms, 4,913 three-phonon q-points): 81 s on 16 vCPUs (AMD EPYC).", "Together these used 3.5 vCPU-hours."]}}